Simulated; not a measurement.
{"formula": "SrMnHfN3", "space_group": "P2_1/m", "property": "magnetic ordering temperature, exchange couplings and magnons", "method": {"name": "r²SCAN linear response, with a classical Monte Carlo", "program": "The DFT code and UppASD 6.0.2"}, "notes": ["The spins are turned slightly, with all the electrons free to relax, and the energy is mapped on E = −Σ J e·e over pairs of unit vectors, so a positive J favours parallel spins.", "The Curie–Weiss temperature is much rougher than an ordering temperature, and can have the wrong sign where couplings compete.", "A coupling's neighbours are the number of such pairs that an atom of its first site has, on average.", "With the same couplings, quantum spins S would have mean-field and Curie–Weiss temperatures (S + 1)/S times as large as these classical ones.", "The values leave out spin–orbit coupling.", "The remaining notes are on the crystal's structure and ground state.", "r²SCAN can choose the wrong magnetic order, or give one to a crystal that really has none."], "caution": "Some of these results are doubtful; see the notes after them.", "structure": {"cell": {"a": 7.016, "b": 3.436, "c": 7.839, "beta": 104.54}, "sites": [["Sr", "2e", 0.1871, 0.25, 0.1952], ["Mn", "2e", 0.0852, 0.25, 0.6059], ["Hf", "2e", 0.6551, 0.25, 0.1387], ["N", "2e", 0.1303, 0.25, 0.8553], ["N", "2e", 0.5534, 0.25, 0.8633], ["N", "2e", 0.8314, 0.25, 0.435]], "relaxed_in": "r²SCAN", "starting_structure": "a calculated one from the Alexandria database"}, "values": {"neel_temperature_K": 126, "mean_field_temperature_K": 993, "curie_weiss_temperature_K": -1640, "model_keeps_the_order": true, "magnon_bandwidth_meV": 119, "mean_spins_with_what_they_induce_μB": {"Mn": 3.22}, "chief_couplings": [{"pair": "Mn–Mn", "distance_Å": 2.48, "neighbours": 2, "spins": "opposed", "J_meV": -167.4}, {"pair": "Mn–Mn", "distance_Å": 3.44, "neighbours": 2, "spins": "parallel", "J_meV": -39.8}, {"pair": "Mn–Mn", "distance_Å": 5.46, "neighbours": 2, "spins": "opposed", "J_meV": 4.2}, {"pair": "Mn–Mn", "distance_Å": 6.8, "neighbours": 2, "spins": "opposed", "J_meV": -2.0}, {"pair": "Mn–Mn", "distance_Å": 8.97, "neighbours": 2, "spins": "opposed", "J_meV": -1.7}]}, "ground_state": {"method": "r²SCAN", "program": "dft", "energy_above_hull_meV_per_atom": 100, "magnetic_order": "antiferromagnetic"}, "notes_on_the_results": {"notes": ["In this calculation it is an insulator, with a gap of 0.24 eV. That is judged on a k-mesh, between whose points so narrow a gap may close.", "All of one atom's couplings add up to: Mn +257 meV. In such a sum each counts as positive where it favours this order. The model fades them out between 7 and 14 Å, and each sum is of the faded ones, though the chief couplings are given whole. In the model, parallel spins lie 341 meV per spin above this order, with the structure held.", "In the model this order is stable against every small turn, so no spiral, canting or other order lies lower.", "The order's stiffness depends on distant couplings, which fade out of the model between 7 and 14 Å, so the Monte Carlo's figure is rough.", "The magnons are from linear spin-wave theory without anisotropy, and long waves travel at 43 km/s in the fastest direction and 18 in the slowest. But the long waves depend too much on distant couplings for that to be given as a value.", "The response is on a k-mesh of 150 points, with a smearing of 0.05 eV.", "For Cr, Mn, Fe and Ni, r²SCAN's couplings are usually too strong (judging by Alaei et al., arXiv:2504.15764). Classical spins order too low, which partly hides that in the temperature.", "The remaining notes are on the crystal's structure and ground state.", "Calculated moments can open a gap as narrow as this crystal's in one that is really a metal, as r²SCAN's do in TaSe₂, though a real gap may also be wider."]}, "run_times": {"this_property": ["r²SCAN single point (12 atoms, 80 k-points, spin-polarised, light settings): 17 s on 4 vCPUs (AMD EPYC).", "r²SCAN single point with exchange couplings (12 atoms, 150 k-points, spin-polarised): 4.2 min on 16 vCPUs (Intel Xeon).", "UppASD, classical Heisenberg Monte Carlo temperature scan with the model's ground state and spin waves (2 spins and 124 couplings per cell, supercells of some thousands of spins): 1.7 min on 2 vCPUs (AMD EPYC).", "Together these used 72 vCPU-minutes."]}}